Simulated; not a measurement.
{"film": "amorphous In–Ga–Zn oxide (In:Ga:Zn = 1:1:2)", "defect": "one added O", "series": "Added O atoms in amorphous In–Ga–Zn oxide (In:Ga:Zn = 1:1:2), from site to site", "method": "Plane-wave PAW DFT in our DFT code, at the one k-point (¼, ¼, ¼) and at the film's own fixed lattice. r²SCAN found the structures, with the middle of a smooth cutoff at 330 eV in the searches and then at 540 eV. HSE06, DD-PBE0 and HISS are single points at those structures, at 510 eV. DD-PBE0 has 1/ε∞ = 0.28 of exact exchange, by the film's calculated ε∞, and HISS is a double range-separated hybrid. An even number of electrons was relaxed without spin, and then tested for a lower magnetic state in r²SCAN, but in the hybrids only at a peroxide's saddles with a narrow gap. \"HSE06, relaxed\" is no single point, but has each structure converged again in HSE06. At each charge DFT relaxed starting structures about the site. Where a first round of those gave a form of the wanted sort, with an even number of electrons, a learned potential proposed more. The lowest form of that sort was taken, which needn't be the lowest in the cell. Where hops were searched, it then settled, step by step, into any lower minimum that it reaches with its charge kept, either over less than 0.2 eV or, if that minimum is no hop away, by a way no higher than its lowest hop. The film wasn't annealed about it. At −2 the added O is an oxide ion like the rest, and is taken to be the one that is left over when all O are matched to the perfect film's sites by the least movement. At 0 two O are bonded, as a peroxide. The first starts lay within about 3.5 Å of the chosen O, and were followed wherever they relaxed to. The charge −1, which has one hole within 4.2 Å of the added O, was searched from their forms. A single hole counts as trapped if two atoms have at least 0.45 of its spin in r²SCAN, by Hirshfeld's moments. r²SCAN tends to spread a hole, and to distort the film too little about it. It may find none where a hybrid would, and the hybrids' single points may bind one too weakly. That, or a missed form, would make the correlation energy U too low. So a hole was also relaxed in HSE06 directly, with the metals pushed back from one O near the defect, and the spin set there. It began from r²SCAN's lowest minimum, or from the form with no hole, and r²SCAN's starts may include its result. In \"HSE06, relaxed\", levels and comparisons between sites take the lower of the two forms, unless that hole went over 4.2 Å away. Where it's over 0.1 eV the lower, those comparisons leave out the other methods' values that involve this charge, as a film's means always do. They leave out those values in every method where HSE06's hole didn't stay at the defect, and r²SCAN's lies over 0.2 eV above one that spread or went elsewhere. A formation energy has the Fermi level at the same method's conduction edge, counts O from ½O₂ at rest, and has Kumagai and Oba's correction for a charge's images. A level (q/q′) is the Fermi level at which those charges' lowest forms tie. Unless they say otherwise, levels are counted from the same method's conduction edge in the perfect cell, with its atoms at rest, so a positive one is in the band. The valence edge is that cell's highest filled level, and a level under it means that the holes would rather be in the band. Two charges' forms may lie at different places, and what is calculated from both then includes the energy of that move. The edges are from a 2×2×2 mesh through Γ. Electrons that spread over more than a quarter of the atoms are the band's, and give no value. Atoms' charges and spins, lengths and harmonic wavenumbers are r²SCAN's, the last with all but the defect's own atoms held. A free energy adds the ideal gases, those atoms' modes and an O₂'s spin states, less the chosen O's three modes for each O of the film that those atoms include or replace, and no other change in the film's vibrations or edges. To see whether the glass itself had relaxed, each of r²SCAN's forms was undone and relaxed, which can miss a gain. A form one hop away wasn't, and may include one. It's the end of a hop that was recorded, and others may end lower. In, Ga and Zn count as bonded to O, F or N within 2.65, 2.35 and 2.5 Å, and to Cl within 0.35 more. Two anions are bonded within 2.1 Å, or 2.3 with Cl. A metal's count of O leaves out an added O₂. Its bond to O is broken or made if it passes that length by 0.15 Å on both sides. Coordinates are in Å from the middle of the defect's anions, or from the O that has most of a lone hole, as are a form's distances to the chosen site and to other forms. The film's change leaves out any atom that is added or taken out, with its bonds.", "film's_making": "The film is modelled by 8 cubic, periodic and stoichiometric cells of 162 atoms, with no surface and no hydrogen of their own. A learned potential cooled each from a melt, at 30 K/ps from 1,900 to 700 K, at no pressure. Most compositions were cooled more slowly, but those like this one then tend to crystallise. r²SCAN relaxed the cells to zero pressure, though a cube keeps a shear stress of about 1 GPa, and aged them: it put a vacancy (neutral, and +2) or a proton at each O, or a hydride beside each metal atom, relaxed, undid that and relaxed again, and kept any form that was over 0.04 eV lower with no O–O or metal–metal bond. A wider search can still find lower ones. A sputtered or ALD film isn't made so, and its structure may differ.", "known_errors": "At 30 sites of ten such defects in three compositions, r²SCAN's search was repeated with up to twice the starts and other random shakes. Of their 55 forms, 51 kept their energy within 0.05 eV. The other four differed by 0.3 to 0.5 eV (20 to 35% of r²SCAN's mean gap), two each way, so a search can miss a lower form. In cells four times as large, relaxed again in r²SCAN at the lower cutoff and with no new search, 55 formation energies moved by 0.13 eV, and 39 levels by 0.12 (root mean squares; both about 9% of that gap). Those of charged added O, of two holes and of two trapped electrons moved by up to 0.5. At the same structures, 16 r²SCAN levels differed in VASP by 0.04 eV, and 47 formation energies by 0.08 (root mean squares; 3 and 6% of that gap). From each method's conduction edge, 27 two-electron levels of added O, and of N, F or Cl in an O's place, lay on average 0.60 eV higher in r²SCAN than in the RPA with G₀W₀'s edge, and 0.42 higher in HSE06 (20 and 14% of G₀W₀'s gap). DD-PBE0's and HISS's differed from the RPA's by 2 and 4% of it (root mean squares).", "lab_check": "No energy or level of this defect in an amorphous film was compared with a measurement, so those and their trends with composition are unchecked. We found no sound measured energy of a peroxide of In, Ga or Zn. In crystals, the enthalpies of making Li₂O₂, SrO₂ and BaO₂ from their metals' oxides and O₂ were compared with measured ones, at 298 K and with r²SCAN's harmonic modes. HSE06's were too high by 0.29 eV for each added O (a root mean square; 49% of their size), which misses our bar of 0.2 eV, DD-PBE0's by 49%, HISS's by 41% and r²SCAN's by 27%. HSE06's changes between metals were off by 17% of the measured changes, within our bar of 50%. HSE06's gap of amorphous InGaZnO₄ is 21% under measured ones, and DD-PBE0's and HISS's are 8 to 9% over.", "cell": {"atoms": "In18 Ga18 Zn36 O90", "side_Å": 12.91, "film's_density_g/cm³": 5.67}, "site": "cell 7, site 139, an O that was chosen at random, apart from its cell's others", "cell's_gap_eV": {"r²SCAN": 1.4, "HSE06": 2.58, "DD-PBE0": 3.57, "HISS": 3.47, "HSE06, relaxed": 2.64}, "calculated_static_permittivity_in_the_correction": 11.5, "charges": [{"charge": "0", "starting_structures": "57", "it_is": "a peroxide ion", "bonds": ["O–O at 1.483 Å"], "its_anions": [{"atom": "O", "its_metals_(and_how_many_O_each_has)": "Ga at 1.89 Å (4 O), Ga at 1.97 Å (4 O)", "Bader_charge_e": -0.76}, {"atom": "O", "its_metals_(and_how_many_O_each_has)": "Zn at 2.10 Å (4 O), In at 2.14 Å (6 O)", "Bader_charge_e": -0.67}], "from_the_chosen_site_Å": 3.5, "film's_change": {"furthest_move": "Ga by 0.97 Å", "move_over_0.5_Å": "1 Ga and 2 O", "bonds_broken": "2 Ga–O"}, "atoms_within_3.5_Å_xyz": "O -0.08 -0.69 0.27; O 0.08 0.69 -0.27; Ga -0.68 -0.41 2.04; Ga 0.43 -2.13 -0.96; In -1.93 1.43 -0.36; Zn 1.31 2.30 0.27; O -2.29 0.34 1.62; O 1.85 -1.34 -1.76; O 0.47 0.72 2.89; O 2.41 -1.29 1.54; O -3.00 -0.35 -1.11; O -0.89 -2.39 -2.17; Zn 3.10 -1.28 -0.31; Ga 2.24 0.29 2.50; O 1.17 2.95 -1.48", "its_own_atoms'_wavenumbers_cm⁻¹": [849, 626, 432, 296, 256, 217], "formation_energy_eV": {"r²SCAN": 0.86, "HSE06": 1.07, "DD-PBE0": 1.07, "HISS": 1.04, "HSE06, relaxed": 1.05}, "to_add_for_a_free_energy_eV": {"against": "0.2 bar of O₂"}}, {"charge": "−1", "starting_structures": "17, of which 14 spread the hole over many atoms and 1 trapped their charge on other atoms", "its_anions": [{"atom": "O", "its_metals_(and_how_many_O_each_has)": "Ga at 1.85 Å (4 O), Ga at 1.88 Å (5 O)", "Bader_charge_e": -0.98, "spin": 0.55}], "atoms_with_at_least_0.1_of_the_hole's_spin": [{"atom": "O", "its_metals_(and_how_many_O_each_has)": "Ga at 1.85 Å (4 O), Ga at 1.88 Å (5 O)", "Bader_charge_e": -0.98, "spin": 0.55, "is_the_defect's_own_atom": true}, {"atom": "O", "its_metals_(and_how_many_O_each_has)": "Zn at 1.93 Å (4 O), Ga at 1.97 Å (5 O), In at 2.07 Å (6 O)", "Bader_charge_e": -1.11, "spin": 0.3, "from_the_first_Å": 2.26, "is_the_defect's_own_atom": false}], "from_the_chosen_site_Å": 4.69, "film's_change": {"furthest_move": "Ga by 0.98 Å", "move_over_0.5_Å": "1 Ga, 1 O and 1 Zn", "bonds_broken": "1 Ga–O", "bonds_made": "1 Zn–O"}, "atoms_within_3.5_Å_xyz": "O 0.00 0.00 0.00; Ga 1.05 -0.95 -1.18; Ga 0.15 0.97 1.61; O 0.72 2.14 0.13; O -1.62 1.57 1.46; O 1.40 -2.32 0.06; Zn -2.70 0.25 0.40; O 0.22 -0.65 2.66; O -0.19 -1.33 -2.46; O -2.30 0.91 -1.40; In -1.17 2.63 -0.55; O 2.43 -0.03 -1.96; Zn -1.49 -1.50 2.52; O 3.04 0.02 1.27; In 2.02 -1.76 2.01; Zn -1.71 -0.09 -2.92", "formation_energy_eV": {"r²SCAN": 0.12, "HSE06": 0.32, "DD-PBE0": -0.1, "HISS": -0.09, "HSE06, relaxed": 0.28}, "of_which_the_images'_correction_in_r²SCAN_eV": 0.11, "the_hole_as_it_relaxed_in_HSE06_directly,_with_that_method's_lengths_and_spins": {"its_anions": [{"atom": "O", "its_metals_(and_how_many_O_each_has)": "Ga at 1.86 Å (4 O), Ga at 1.90 Å (5 O)", "spin": 0.64}], "atoms_with_at_least_0.1_of_the_hole's_spin": [{"atom": "O", "its_metals_(and_how_many_O_each_has)": "Ga at 1.86 Å (4 O), Ga at 1.90 Å (5 O)", "spin": 0.64, "is_the_defect's_own_atom": true}, {"atom": "O", "its_metals_(and_how_many_O_each_has)": "Zn at 1.94 Å (4 O), Ga at 1.95 Å (5 O), In at 2.05 Å (6 O)", "spin": 0.27, "from_the_first_Å": 2.22, "is_the_defect's_own_atom": false}], "from_the_chosen_site_Å": 4.65, "from_the_other_charges'_forms_Å": {"0": 1.4, "−2": 7.1}, "film's_change": {"furthest_move": "Ga by 0.96 Å", "move_over_0.5_Å": "1 Ga, 1 O and 1 Zn", "bonds_broken": "1 Ga–O", "bonds_made": "1 Zn–O"}, "formation_energy_eV": {"HSE06, relaxed": 0.28}}}, {"charge": "−2", "starting_structures": "39", "it_is": "an oxide ion", "its_anions": [{"atom": "O", "its_metals_(and_how_many_O_each_has)": "Ga at 1.96 Å (5 O), Ga at 1.97 Å (5 O), Zn at 2.01 Å (4 O), Zn at 2.23 Å (5 O)", "Bader_charge_e": -1.33}], "from_the_chosen_site_Å": 5.54, "film's_change": {"furthest_move": "O by 1.39 Å", "move_over_0.5_Å": "5 O, 3 Zn and 1 Ga", "bonds_broken": "1 In–O, 1 Ga–O and 6 Zn–O", "bonds_made": "1 In–O, 3 Ga–O and 4 Zn–O"}, "atoms_within_3.5_Å_xyz": "O 0.00 0.00 0.00; Ga -0.31 0.09 1.93; Ga 0.90 -0.45 -1.69; Zn -1.56 -1.27 -0.04; Zn 0.71 2.12 0.01; O 0.38 1.44 -2.16; O -2.24 -0.17 1.46; O 0.55 1.78 2.04; O 1.65 -2.02 -0.93; O 1.03 -1.38 2.35; Ga -1.33 2.04 -1.88; O -2.50 0.65 -1.69; O -1.08 3.08 -0.34; O -1.07 -3.03 0.85; O -0.10 -1.44 -3.02; Zn -3.42 0.66 0.11", "its_own_atoms'_wavenumbers_cm⁻¹": [552, 385, 324], "formation_energy_eV": {"r²SCAN": -1.29, "HSE06": -1.45, "DD-PBE0": -2.27, "HISS": -2.07, "HSE06, relaxed": -1.51}, "of_which_the_images'_correction_in_r²SCAN_eV": 0.36, "to_add_for_a_free_energy_eV": {"against": "0.2 bar of O₂"}}], "between_the_charges'_forms_in_r²SCAN_Å": {"0 and −1": 1.5, "0 and −2": 6.3, "−1 and −2": 7.1}, "levels_from_the_conduction_edge_eV": {"(0/−2)": {"r²SCAN": -1.07, "HSE06": -1.26, "DD-PBE0": -1.67, "HISS": -1.56, "HSE06, relaxed": -1.28}, "(0/−1)": {"r²SCAN": -0.73, "HSE06": -0.75, "DD-PBE0": -1.18, "HISS": -1.12, "HSE06, relaxed": -0.78}, "(−1/−2)": {"r²SCAN": -1.41, "HSE06": -1.76, "DD-PBE0": -2.16, "HISS": -1.99, "HSE06, relaxed": -1.78}}, "those_levels_over_the_valence_edge_eV": {"(0/−2)": {"r²SCAN": 0.33, "HSE06": 1.32, "DD-PBE0": 1.9, "HISS": 1.91, "HSE06, relaxed": 1.36}, "(0/−1)": {"r²SCAN": 0.67, "HSE06": 1.82, "DD-PBE0": 2.39, "HISS": 2.34, "HSE06, relaxed": 1.86}, "(−1/−2)": {"r²SCAN": -0.01, "HSE06": 0.81, "DD-PBE0": 1.41, "HISS": 1.48, "HSE06, relaxed": 0.85}}, "correlation_energy_U,_the_second_electron's_level_less_the_first's_eV": {"r²SCAN": -0.67, "HSE06": -1.01, "DD-PBE0": -0.99, "HISS": -0.86, "HSE06, relaxed": -1.0}, "stablest_of_these_charges_at_the_conduction_edge,_before_any_hop": {"r²SCAN": "−2", "HSE06": "−2", "DD-PBE0": "−2", "HISS": "−2", "HSE06, relaxed": "−2"}, "those_methods_agree_on_it": true, "notes": ["At charge −2, this is the form into which it settled while its hops were searched, 0.25 eV under the first search's lowest in r²SCAN.", "At charge −2, the film doesn't go back once the defect is undone, but in r²SCAN stays 0.27 eV over where it began.", "At charge −1, r²SCAN's search also reached a form that is 0.11 eV lower, but isn't counted, as it traps its charge on other atoms.", "At charge −1, r²SCAN's search also reached a form that is 0.13 eV lower, but isn't counted, as it spreads its hole over many atoms.", "In r²SCAN the level (−1/−2) is under the valence edge, so that charge's holes would rather be in the band."], "note_on_the_runs": "A run of rough relaxations has up to four, with the time of all and the steps of the longest.", "run_times": ["rough r²SCAN relaxations of a search, in our DFT code, 50 runs (162 to 163 atoms): 98 to 2,097 s each on 4 vCPUs (AMD EPYC, Intel Xeon).", "relaxations with a learned potential, and not DFT, 2 runs (163 atoms): 6 to 7 s each on one shared H100.", "r²SCAN relaxation and single point, in our DFT code, 6 runs (162 to 163 atoms): 193 to 1,461 s each on 8 vCPUs (AMD EPYC, Intel Xeon).", "single points in HSE06, DD-PBE0, HISS, with the search for lower states, in our DFT code, 4 runs (163 atoms): 41 to 117 s each on one H100.", "HSE06 relaxation and single point, in our DFT code, 6 runs (163 atoms): 25 to 56 s each on one H100.", "r²SCAN force constants by finite differences, in our DFT code, 4 runs (162 to 163 atoms): 189 to 752 s each on 8 vCPUs (AMD EPYC, Intel Xeon).", "the molecule O₂ in each method, in our DFT code (2 atoms): 54 s on one H200.", "rough r²SCAN relaxations of a search, in our DFT code (162 atoms): 50 s on 8 vCPUs (AMD EPYC).", "r²SCAN relaxation and single point, in our DFT code (162 atoms): 19 s on one H200.", "single points in HSE06, DD-PBE0, HISS, with the search for lower states, in our DFT code (162 atoms): 43 s on one H200.", "HSE06 relaxation and single point, in our DFT code (162 atoms): 20 s on one H200.", "single points in r²SCAN, HSE06, DD-PBE0, HISS, with the search for lower states, in our DFT code (162 atoms): 115 s on one H200.", "single points in HSE06, with the search for lower states, in our DFT code (162 atoms): 37 s on one H200."]}